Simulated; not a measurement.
{"formula": "Sn4O(PO4)2", "space_group": "P2_1/c", "property": "relaxed structure and formation energy", "method": {"name": "r²SCAN", "program": "dft", "known_error": "On oxides and halides in our tests, it missed measured formation enthalpies by 0.07 eV per atom and volumes by 1% on average. Its competing phases and elements may have used any of our builds. Put on one zero, their energies agreed within 0.13 meV per atom in nine of ten, but about one magnetic run in fifty ended in another state."}, "notes": ["A learned potential took the relaxation's first steps, and DFT finished it. No distortion of lower symmetry was looked for, except any that an order of spins or orbitals brings, so the crystal may be unstable against one.", "The values with spin–orbit coupling rest on a further run, with no atom moved. All the others leave it out.", "The hull is built from a list of measured and predicted phases of these elements, in the same method. Most of those were relaxed by a learned potential and then loosely by DFT, which in a few left the potential's cell as it was.", "A label such as Sn1 counts that element's sites, in the structure's order.", "A crystal with this formula and space group has been made, but this one began from another, predicted structure, and needn't have the same arrangement of atoms.", "The formation energy is relative to grey Sn, black P (measured enthalpies usually start from red P or else from white P, which lies higher) and O₂ molecules.", "The gap in r²SCAN is typically 20 to 30% too narrow, by our tests."], "values": {"formation_energy_eV_per_atom": -1.9, "energy_above_hull_meV_per_atom": 15, "cohesive_energy_eV_per_atom": 4.93, "band_gap_eV": 3.37, "gap_is_direct": false, "least_direct_gap_eV": 3.39, "density_g_per_cm3": 4.73, "volume_Å3_per_atom": 15.92, "magnetic_order": "none", "formation_energy_with_spin_orbit_eV_per_atom": -1.893, "band_gap_with_spin_orbit_eV": 3.35, "least_direct_gap_with_spin_orbit_eV": 3.37, "dimensions_of_bonding": 3, "is_polar": false, "nearest_neighbours_Å": {"P–O": 1.51, "Sn–O": 2.12}, "neighbours": {"Sn1": "4 O (3 at 2.12 to 2.23 and 1 at 2.82 Å) [SnO₃ trigonal pyramid; 2 more O at 3.15 to 3.25 Å]", "Sn2 and Sn4": "5 O (3 at 2.12 to 2.30 and 2 at 2.89 to 2.96 Å) [SnO₃ trigonal pyramid; more O from 3.11 Å]", "Sn3": "3 O (1 at 2.12, 1 at 2.16 and 1 at 2.18 Å) [SnO₃ trigonal pyramid]", "P1 and P2": "4 O at 1.51 to 1.58 Å", "O1, O2, O6 and O7": "1 P at 1.51 to 1.55 Å and 1 Sn at 2.12 to 2.17 Å (P–O–Sn 122 to 160°)", "O3": "1 P at 1.58 Å and 2 Sn at 2.23 and 2.30 Å", "O4, O8 and O9": "1 P at 1.54 to 1.56 Å and 2 Sn (1 at 2.16 to 2.18 and 1 at 2.89 to 2.94 Å)", "O5": "4 Sn (2 at 2.12, 1 at 2.18 and 1 at 2.82 Å)"}, "shortest_distances_of_other_pairs_Å": {"Sn–P": 3.22, "Sn–Sn": 3.45}, "lowest_mixture_of_other_formulas": [{"formula": "Sn5O2(PO4)2", "space_group": "P-1", "share_of_atoms": 0.567, "formation_energy_eV_per_atom": -1.854, "structure_is_from": "the Materials Project"}, {"formula": "Sn3(PO4)2", "space_group": "P2_1/c", "share_of_atoms": 0.433, "formation_energy_eV_per_atom": -1.993, "structure_is_from": "the Materials Project"}], "energy_above_that_mixture_meV_per_atom": 15}, "structure": {"cell": {"a": 9.511, "b": 7.155, "c": 14.867, "beta": 109.22}, "sites": [["Sn", "4e", 0.0533, 0.2294, 0.3624], ["Sn", "4e", 0.2877, 0.0541, 0.6011], ["Sn", "4e", 0.3033, 0.5745, 0.5865], ["Sn", "4e", 0.3342, 0.7509, 0.3166], ["P", "4e", 0.034, 0.7061, 0.3814], ["P", "4e", 0.3688, 0.2483, 0.3218], ["O", "4e", 0.0185, 0.0031, 0.1195], ["O", "4e", 0.0906, 0.1603, 0.6207], ["O", "4e", 0.082, 0.7473, 0.2915], ["O", "4e", 0.1739, 0.743, 0.4679], ["O", "4e", 0.2542, 0.7064, 0.1672], ["O", "4e", 0.2427, 0.1372, 0.8396], ["O", "4e", 0.3118, 0.0495, 0.2913], ["O", "4e", 0.4142, 0.1524, 0.7425], ["O", "4e", 0.4904, 0.7472, 0.0891]], "relaxed_in": "r²SCAN", "before_relaxation": {"source": "a calculated one from the Alexandria database", "space_group": "P2_1/c", "cell": {"a": 9.669, "b": 7.229, "c": 15.223, "beta": 109.18}, "sites": [["Sn", "4e", 0.0551, 0.227, 0.3589], ["Sn", "4e", 0.2848, 0.0555, 0.6008], ["Sn", "4e", 0.3021, 0.5762, 0.5908], ["Sn", "4e", 0.3315, 0.7433, 0.3163], ["P", "4e", 0.0396, 0.7042, 0.3851], ["P", "4e", 0.3701, 0.2431, 0.3194], ["O", "4e", 0.014, 0.0021, 0.1161], ["O", "4e", 0.0799, 0.1602, 0.6115], ["O", "4e", 0.0814, 0.7469, 0.2945], ["O", "4e", 0.183, 0.7387, 0.4675], ["O", "4e", 0.2463, 0.7015, 0.1669], ["O", "4e", 0.249, 0.1374, 0.8391], ["O", "4e", 0.3092, 0.0462, 0.2906], ["O", "4e", 0.4132, 0.1607, 0.7396], ["O", "4e", 0.4879, 0.7386, 0.0942]]}}, "notes_on_the_results": {"notes": ["Through its 3 to 5 O, each Sn shares a face with 0 to 1 Sn, an edge with 0 to 1 Sn, and corners with 2 to 4 Sn (Sn–O–Sn 92 to 136°) and 2 to 4 P. Through its 4 O, P1 shares corners with 6 Sn. Through its 4 O, P2 shares corners with 7 Sn.", "Another structure of this formula, one from the Materials Project in space group P2_1/c too but with its atoms arranged differently, lies 12 meV per atom below the crystal. That structure has a formation energy of −1.912 eV per atom and 16.3 Å³ per atom, and is listed with 60 atoms in its primitive cell. On its own mesh of k-points, that structure's gap is 3.6 eV in r²SCAN.", "No moments survive from a start with parallel spins.", "The band gap is indirect, from the zone-boundary point k = (0, 0.5, 0.5) to a point near k = (0, 0.33, 0). At their nearest, the two edges' k-points lie 0.27 Å⁻¹ apart. The least direct gap lies at a point near k = (0, 0.43, 0). Here k is in the reciprocal axes of the conventional cell."]}, "run_times": {"relaxation_and_ground_state": ["The learned potential PET-MAD, first guess at the structure, which DFT may not use (60 atoms): 18 s on 4 vCPUs (Intel Xeon).", "r²SCAN single point, 3 runs (60 atoms): from 14 s (9 k-points) to 47 s (12 k-points, spin-polarised) on 16 vCPUs (Intel Xeon), summing to 99 s.", "r²SCAN relaxation (60 atoms, 12 k-points, 7 steps): 36 s on 16 vCPUs (Intel Xeon).", "r²SCAN single point with band energies, 2 runs (60 atoms, 12 k-points): 61 s (bands at 38 k-points) and 89 s (bands at 55 k-points) on 16 vCPUs (Intel Xeon).", "r²SCAN+SOC single point with band energies (60 atoms, 9 k-points, bands at 15 k-points): 42 s on 16 vCPUs (AMD EPYC).", "Together these used 88 vCPU-minutes."]}}